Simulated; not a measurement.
{"property": "how strain changes a hop's barrier", "host": "bixbyite Y2O3", "formula": "Y2O3", "defect": "Ti on a site of Y paired with a vacancy of Y", "symbol": "Ti_Y–v_Y", "method": "Plane-wave PAW DFT, in a supercell of 160 sites with one k-point away from Γ, Gaussian smearing of 0.01 eV and no symmetry, at 0 K and without vibrations, dispersion or spin–orbit coupling. The starts are the lowest form and the highest saddle of the lowest path for long-range travel that a search with elastic bands had found in r²SCAN, without strain and with an older build. That path keeps the vacancy within 5.2 Å of the guest. r²SCAN relaxed the atoms to 0.005 eV/Å without strain, and to 0.01 at each strain of the series. The saddle, to twice those forces, came from a minimum-mode search that tested its curvature and order once but not its ends, and was mostly followed by relaxations across that mode and our own Newton steps along it. HSE06 and PBEsol each moved the atoms again, without strain. Each method has its own lattice and elastic constants, and its cutoff's middle is 570 eV in r²SCAN, 510 eV in HSE06 and 510 eV in PBEsol. Each relaxed cell was searched for lower electronic states. A strained one starts from the unstrained structure and magnetic order, so another form may come lower under strain. Dipoles come from the stress less the perfect supercell's, averaged over the defect's own symmetry. Charged formation energies have Kumagai and Oba's correction, with r²SCAN's static permittivity and its slope in the strain. Their dipoles take the band edge's own slope, in place of the program's estimated offset. A barrier is a plain difference of energies.", "known_error": "This kind missed its check against measurements. The main methods missed five measured migration volumes, all small, by 93% of their mean size on average. Only one was in a host with a gap, germanium, where r²SCAN has the right sign but over twice the size. No saddle's anisotropy was checked. A migration volume can depend on the supercell's size, mostly in oxides and Ge. In r²SCAN a larger supercell changed 13 of 77 migration volumes by over 10% and 0.5 Å³, with a median of 19% among those. Ten of them were among the 32 in oxides, and two among the five in Ge.", "definitions": "Strain and stress are positive in tension. The conventional cell's a lies along x and its b in the plane of x and y, and tensors are listed as xx, yy, zz, yz, xz and xy. The elastic dipole is minus the formation energy's slope in the strain, with the atoms' chemical potentials fixed. The relaxation volume is that energy's slope in the pressure, where 1 Å³ is 6.24 meV/GPa. It's the crystal's change of volume at a fixed number of sites. An atom's listed neighbours are only its nearest, and may leave out bonds that are over about a tenth longer. So these volumes and the series leave out the new site that a vacancy's atom may take elsewhere, which its formation volume and enthalpy would include. A charged defect's values depend on where its electrons go, and have the Fermi level tied to the valence band's top unless they name the conduction band. Where a strain splits either edge, dipoles and slopes take its mean. The barrier is the saddle's energy over the lowest form's, which needn't lie beside it, and leaves out the defect's formation. The migration dipole is the saddle's less the mean over the lowest form's orientations, and a positive migration volume means that pressure raises the barrier. Under biaxial strain the crystal is a film on the named plane with a free face, and under uniaxial stress a bar along the named direction with free sides, both by linear elasticity. Slopes are for the printed orientation under each equivalent plane or direction. The series takes at each sign the one that lowers the energy most, as if the defect could turn, and does so for the form and the saddle separately, so it gives the easiest copy of this hop, which needn't be enough for long-range travel. The barrier's slopes hold only while a strain splits the lowest form's orientations by less than kT.", "notes": ["Another saddle on the path lay within 0.15 eV of this one, and could become the highest under strain.", "Another form lay within 0.15 eV of the lowest, and could fall below it under strain.", "This charge needn't be the stable one at a given Fermi level."], "host_crystal": {"space_group": "Ia-3", "a_b_c_Å": {"r²SCAN": [10.609, 10.609, 10.609], "HSE06": [10.587, 10.587, 10.587], "PBEsol": [10.544, 10.544, 10.544]}, "volume_per_atom_Å3": {"r²SCAN": 14.93, "HSE06": 14.83, "PBEsol": 14.65}, "bulk_modulus_GPa": {"r²SCAN": 149, "HSE06": 149, "PBEsol": 149}, "elastic_constants_in_r²SCAN_GPa": {"C11": 223, "C12": 112, "C44": 75}, "band_gap_eV": {"r²SCAN": 4.67, "HSE06": 5.69, "PBEsol": 4.12}, "gap_under_pressure_meV_per_GPa": {"r²SCAN": 27.2, "HSE06": 28.9, "PBEsol": 25.6}}, "lowest_form": {"charge": -2, "net_spin_μB": 0, "structure_in_r²SCAN": {"point_group_within_0.1_Å": "1", "in_words": "One Ti has 5 O at 1.81 to 2.21 Å and 1 O at 2.45 Å, and lies on a site of Y, which in the perfect crystal has 6 neighbours at a mean 2.28 Å. A site of Y, which in the perfect crystal has 6 neighbours at a mean 2.28 Å, is empty, with 5 O at 2.52 to 2.65 Å and 1 O at 2.81 Å from its middle. The host's other largest moves are O by 0.65 Å, O by 0.40 Å, O by 0.37 Å and O by 0.36 Å.", "nearest_atoms_Å": ["Ti 1.28 0.02 -1.19", "O 0.19 -1.37 -0.80", "O 0.35 1.35 -0.15", "O 0.35 0.85 -2.69", "O 2.48 -0.93 -2.62", "O 2.95 1.25 -0.43", "O 2.68 -1.47 0.17", "O -2.96 1.20 -0.31", "O 0.41 -1.26 2.70", "O -2.56 1.50 2.91", "O -2.83 -1.75 2.46"]}, "Bader_charges_and_volumes_in_r²SCAN": "Ti +2.30 e and 7.9 Å³; the perfect host's O -1.47 e and 16.2 Å³; the perfect host's Y +2.21 e and 12.9 Å³", "elastic_dipole_eV": {"r²SCAN": [-0.9, -6.2, -2.9, 2.2, 1.4, 4.8], "HSE06": [0.1, -5.4, -1.9, 1.7, 1.5, 4.1], "PBEsol": [-1.2, -6.0, -2.9, 2.4, 1.3, 4.9]}, "relaxation_volume_Å3": {"r²SCAN": -3.6, "HSE06": -2.6, "PBEsol": -3.6}, "relaxation_volume_with_the_Fermi_level_at_the_conduction_band_Å3": {"r²SCAN": -12.3, "HSE06": -11.8, "PBEsol": -11.8}}, "saddle": {"charge": -2, "net_spin_μB": 0, "structure_in_r²SCAN": {"point_group_within_0.1_Å": "1", "in_words": "One Ti has 4 O at 1.78 to 2.01 Å and 1 O at 2.41 Å, and lies 0.93 Å from a site of Y, which in the perfect crystal has 6 neighbours at a mean 2.28 Å. A site of Y, which in the perfect crystal has 6 neighbours at a mean 2.28 Å, is empty, with 2 O at 2.32 to 2.35 Å and 4 O at 2.60 to 2.69 Å from its middle. The host's other largest moves are O by 0.91 Å, O by 0.63 Å, O by 0.42 Å and O by 0.40 Å.", "nearest_atoms_Å": ["Ti -0.10 -1.34 -0.90", "O 1.21 -0.25 -0.37", "O -1.05 -0.44 -2.28", "O -1.44 -2.73 -0.42", "O 1.22 -2.85 -0.76", "O -0.68 -0.83 1.39", "O -1.59 2.73 2.29", "O 1.65 2.35 2.76", "O -1.45 2.40 -1.00", "O 1.81 2.83 -0.55"]}, "Bader_charges_and_volumes_in_r²SCAN": "Ti +2.26 e and 8.5 Å³", "elastic_dipole_eV": {"r²SCAN": [2.7, 9.8, -8.3, 2.3, -1.0, 5.3], "HSE06": [3.7, 11.1, -7.2, 2.3, -1.6, 5.3], "PBEsol": [2.5, 9.2, -7.9, 2.3, -0.8, 5.0]}, "relaxation_volume_Å3": {"r²SCAN": 1.5, "HSE06": 2.7, "PBEsol": 1.4}, "relaxation_volume_with_the_Fermi_level_at_the_conduction_band_Å3": {"r²SCAN": -7.2, "HSE06": -6.5, "PBEsol": -6.8}}, "hop": {"largest_moves_between_its_ends": "O by (-0.4, 0.3, -2.0) Å and Ti by (-0.6, 0.6, 0.7) Å", "barrier_eV": {"r²SCAN": 2.75, "HSE06": 2.77, "PBEsol": 2.63}, "migration_dipole_eV": {"r²SCAN": [6.0, 13.1, -5.0, 2.3, -1.0, 5.3], "HSE06": [6.1, 13.5, -4.8, 2.3, -1.6, 5.3], "PBEsol": [5.9, 12.5, -4.5, 2.3, -0.8, 5.0]}, "migration_volume_Å3": {"r²SCAN": 5.0, "HSE06": 5.3, "PBEsol": 5.0}, "slopes_of_the_barrier": {"meV_per_%_of_biaxial_strain": {"(0 0 1)": {"r²SCAN": -241, "HSE06": -243, "PBEsol": -231}, "(0 1 0)": {"r²SCAN": 122, "HSE06": 120, "PBEsol": 115}, "(1 0 0)": {"r²SCAN": -20, "HSE06": -27, "PBEsol": -19}}, "meV_per_%_of_strain_under_uniaxial_stress": {"[1 1 0]": {"r²SCAN": -161, "HSE06": -161, "PBEsol": -152}, "[1 -1 0]": {"r²SCAN": -33, "HSE06": -34, "PBEsol": -33}, "[1 0 -1]": {"r²SCAN": 37, "HSE06": 29, "PBEsol": 36}, "[1 0 1]": {"r²SCAN": 61, "HSE06": 67, "PBEsol": 56}, "[0 1 -1]": {"r²SCAN": 19, "HSE06": 17, "PBEsol": 20}, "[0 1 1]": {"r²SCAN": -35, "HSE06": -39, "PBEsol": -35}}}, "classical_rates_with_an_assumed_prefactor_of_1e13_per_s": {"at_400_°C": {"log10_of_hops_per_s": {"r²SCAN": -7.6, "HSE06": -7.7, "PBEsol": -6.7}, "factor_at_1_GPa_of_pressure": {"r²SCAN": 0.58, "HSE06": 0.57, "PBEsol": 0.59}, "range_of_the_methods_in_decades": 1.1}}}, "agreement_of_the_methods": "Each of the defect's volumes and slopes has 3 methods. Of the 14 that aren't close to zero, they agree on every sign, and their range is a median 9% of the largest size.", "series_in_r²SCAN": {"hydrostatic_pressure": {"volume_change_%": [-1.5, 0.0, 1.5], "pressure_GPa": [2.31, 0.0, -2.16], "lowest_form": {"mean_distance_from_Ti_to_its_3_nearest_O_Å": [1.904, 1.899, 1.89], "mean_distance_from_an_empty_site_of_Y_to_its_neighbours_Å": [2.592, 2.625, 2.662]}, "saddle": {"mean_distance_from_Ti_to_its_3_nearest_O_Å": [1.892, 1.892, 1.893], "mean_distance_from_an_empty_site_of_Y_to_its_neighbours_Å": [2.518, 2.544, 2.569]}, "barrier_eV": [2.815, 2.747, 2.677]}, "biaxial_strain_on_(0 0 1)_unless_another_is_named": {"strain_%": [-2.0, -1.0, 0.0, 1.0, 2.0], "stress_GPa": [-4.7, -2.29, 0.0, 2.16, 4.2], "volume_change_per_unit_strain": 0.99, "lowest_form": {"plane": ["(1 0 0)", "(1 0 0)", null, "(0 1 0)", "(0 1 0)"], "mean_distance_from_Ti_to_its_3_nearest_O_Å": [1.9, 1.9, 1.899, 1.89, 1.886], "mean_distance_from_an_empty_site_of_Y_to_its_neighbours_Å": [2.589, 2.606, 2.625, 2.656, 2.686]}, "saddle": {"plane": ["(0 1 0)", "(0 1 0)", null, "(0 0 1)", "(0 0 1)"], "mean_distance_from_Ti_to_its_3_nearest_O_Å": [1.893, 1.893, 1.892, 1.895, 1.899], "mean_distance_from_an_empty_site_of_Y_to_its_neighbours_Å": [2.526, 2.535, 2.544, 2.56, 2.577]}, "barrier_eV": [2.615, 2.677, 2.747, 2.561, 2.375]}, "uniaxial_stress_along_[1 1 0]_unless_another_is_named": {"strain_%": [-1.0, 0.0, 1.0], "stress_GPa": [-1.81, 0.0, 1.76], "volume_change_per_unit_strain": 0.4, "lowest_form": {"direction": ["[1 -1 0]", null, "[1 1 0]"], "mean_distance_from_Ti_to_its_3_nearest_O_Å": [1.907, 1.899, 1.904], "mean_distance_from_an_empty_site_of_Y_to_its_neighbours_Å": [2.616, 2.625, 2.63]}, "saddle": {"direction": ["[1 0 1]", null, "[1 1 0]"], "mean_distance_from_Ti_to_its_3_nearest_O_Å": [1.891, 1.892, 1.894], "mean_distance_from_an_empty_site_of_Y_to_its_neighbours_Å": [2.54, 2.544, 2.549]}, "barrier_eV": [2.756, 2.747, 2.643]}}, "run_times": ["r²SCAN relaxation and search for lower states of the perfect supercell, in the DFT code (160 atoms): 117 s on 16 vCPUs (AMD EPYC).", "r²SCAN relaxation and search for lower states, in the DFT code (159 atoms): 802 s on 16 vCPUs (Intel Xeon).", "r²SCAN relaxations and searches for lower states under strain of the perfect supercell, in the DFT code, 7 runs (160 atoms): 205 to 550 s each on 16 vCPUs (AMD EPYC).", "r²SCAN relaxations and searches for lower states under strain, in the DFT code (159 atoms): 1,449 s on 16 vCPUs (AMD EPYC).", "r²SCAN saddle search and search for lower states, in the DFT code (159 atoms): 1,230 s on 16 vCPUs (Intel Xeon).", "r²SCAN saddle searches and searches for lower states under strain, in the DFT code (159 atoms): 1,572 s on 16 vCPUs (AMD EPYC).", "HSE06 relaxation and search for lower states of the perfect supercell, in the DFT code (160 atoms): 39 s on one H200.", "HSE06 relaxation and search for lower states, in the DFT code (159 atoms): 42 s on one H100.", "HSE06 saddle search and search for lower states, in the DFT code (159 atoms): 44 s on one H100.", "PBEsol relaxation and search for lower states of the perfect supercell, in the DFT code (160 atoms): 136 s on 8 vCPUs (AMD EPYC).", "PBEsol relaxation and search for lower states, in the DFT code (159 atoms): 539 s on 8 vCPUs (Intel Xeon).", "PBEsol saddle search and search for lower states, in the DFT code (159 atoms): 681 s on 8 vCPUs (Intel Xeon)."]}